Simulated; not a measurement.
{"formula": "CsLiCu2Cl4", "space_group": "I222", "property": "orbital make-up of the electronic states", "method": {"name": "r²SCAN+rVV10, with Löwdin's projections of the states", "program": "our DFT code", "known_error": "In our tests on 61 crystals, our DFT code and VASP agreed within 0.05 eV on a centre and 1 point on a share nine times in ten, but another choice of orbitals often changes a share by 10 to 60% of itself, and typically moves a centre by 0.1 eV, or by 0.3 for an early metal's d and 0.7 for a metal's p."}, "notes": ["Our DFT code projects the states on free atoms' orbitals, made orthogonal by Löwdin's method, and our own script averages over energy, so counts and shares are approximate.", "A shell's centre is the mean energy of the middle 80% of its filled states, over all its element's atoms, and its marks are the means around their 10% and 90% points. Its count includes its share of the bonds, so a formally empty shell has one too.", "Energies are from the valence-band top, and states are counted down to −12 eV, or −17 for Cs 5p and Cl 3p. A shell may have gaps between its marks, so its centre is a mean and needn't be a level. Weight in a distant band can pull a mark far out, and the centre too.", "The shares of the highest filled and the lowest empty state are means over any states that are degenerate with them. Those within 0.3 eV can differ, since a flatter band nearby can outweigh that state.", "The empty d shell of Cs isn't projected on, so the other atoms' shares take in part of that weight.", "These states are calculated without spin–orbit coupling, which would split Cs 5p.", "The remaining notes are on the crystal's structure and ground state.", "r²SCAN binds monovalent Cu in halides too weakly against divalent Cu and the metal, by 0.3 to 0.5 eV for each Cu atom in our tests against measurement. So it makes the real CuCl, CuBr and CuI unstable, and halides with less Cu too stable.", "r²SCAN+rVV10 puts Cu's and Ag's filled d levels too high, so such a compound's gap is typically 1 to 2 eV too narrow, and can close."], "caution": "Some of these results are doubtful; see the notes after them.", "values": {"filled_shells": {"Cs 5p": {"electrons_per_atom": 6.0, "centre_eV": -7.87, "lower_mark_eV": -8.0, "upper_mark_eV": -7.2}, "Cu 3d": {"electrons_per_atom": 9.8, "centre_eV": -1.23, "lower_mark_eV": -3.1, "upper_mark_eV": -0.7}, "Cl 3p": {"electrons_per_atom": 5.7, "centre_eV": -3.76, "lower_mark_eV": -5.1, "upper_mark_eV": -2.1}}, "shares_within_0.3_eV_of_the_valence_band_top_percent": {"Cu 3d": 72, "Cl 3p": 18, "the rest": 10}, "shares_within_0.3_eV_of_the_conduction_band_bottom_percent": {"Cl 3p": 13, "Cu 3d": 11, "the rest": 76}, "shares_of_the_highest_filled_state_percent": {"Cu 3d": 69, "Cl 3p": 22, "the rest": 10}, "shares_of_the_lowest_empty_state_percent": {"Cu 3d": 12, "Cl 3p": 10, "the rest": 78}}, "structure": {"cell": {"a": 6.262, "b": 7.847, "c": 8.659}, "sites": [["Cs", "2a", 0, 0, 0], ["Li", "2c", 0, 0, 0.5], ["Cu", "4j", 0, 0.5, 0.1482], ["Cl", "8k", 0.2277, 0.1613, 0.3367]], "relaxed_in": "r²SCAN+rVV10", "starting_structure": "a calculated one from the Alexandria database"}, "ground_state": {"method": "r²SCAN+rVV10", "program": "our DFT code", "energy_above_hull_meV_per_atom": 56, "magnetic_order": "none"}, "notes_on_the_results": {"notes": ["The highest energy at which Cs 5p holds most of the states is −7.73 eV, and the next band begins 2.00 eV above that.", "The rest of the states lies in shells that aren't named, such as most elements' outer s, or in no orbital, as between the atoms. At the conduction-band bottom it is so large that the named shells are a poor description. Most metals' empty p shells aren't projected on, so their neighbours' counts and shares take in part of that weight."]}, "run_times": {"this_property": ["Our DFT code, r²SCAN+rVV10 single point with density of states (8 atoms, 5×5×5 k-mesh, 11×11×11 k-mesh for the density of states): 17 s on 16 vCPUs (AMD EPYC)."]}}